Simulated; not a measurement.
{"formula": "Mg2PdAl", "space_group": "P6_3/mmc", "property": "Bader charges", "method": {"name": "r²SCAN, with Bader's analysis of the density", "program": "our DFT code", "known_error": "In our tests on over 100 crystals, our DFT code's and VASP's mean charges of an element differed by 0.01 e in the median, and by about 0.3 e at most, in perchlorates, where our DFT code's match a calculation with all the electrons."}, "notes": ["A Bader charge is not an oxidation state: in a salt it's usually smaller, and in an alloy it also counts how the atoms share the space.", "Our own script averages the atoms' charges, and gives any maximum of the density on a bond between two like atoms of a non-metal or metalloid to those atoms.", "Electrons between the atoms, as in an electride, count as an atom's unless the density has a maximum there."], "values": {"mean_charges_e": {"Mg": 1.5, "Pd": -3.91, "Al": 0.92}, "mean_basin_volumes_Å3": {"Mg": 6.9, "Pd": 43.1, "Al": 15.1}}, "structure": {"cell": {"a": 4.382, "c": 8.664}, "sites": [["Mg", "4f", "1/3", "2/3", 0.5816], ["Pd", "2c", "1/3", "2/3", 0.25], ["Al", "2b", 0, 0, 0.25]], "relaxed_in": "r²SCAN", "starting_structure": "a calculated one from the Open Quantum Materials Database"}, "ground_state": {"method": "r²SCAN", "program": "our DFT code", "energy_above_hull_meV_per_atom": 3, "magnetic_order": "none"}, "run_times": {"this_property": ["Our DFT code, r²SCAN single point with Bader charges (8 atoms, 726 k-points): 14 s on 4 vCPUs (AMD EPYC)."]}}